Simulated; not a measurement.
{"formula": "K3MgBr5", "space_group": "I4/mcm", "property": "electric field gradients and quadrupole couplings", "method": {"name": "r²SCAN+rVV10", "program": "dft", "known_error": "In our tests on 74 crystals, 83 quadrupole couplings of various elements lay typically 10% from the measured ones, and within 25% four times in five, though small ones can be far off."}, "notes": ["The gradients are for atoms at rest. Vzz is the tensor's principal value of largest size. A coupling is the size of eQVzz/h, for the isotope's tabulated quadrupole moment Q (Stone, IAEA, INDC(NDS)-0833, 2021). A site's number counts its element's sites in the structure's order.", "The remaining notes are on the crystal's structure and ground state.", "The gap of a halide in r²SCAN+rVV10 is typically 25 to 35% too narrow, by our tests."], "values": {"sites": {"K1": {"Vzz_1e21_V_per_m2": -0.44, "asymmetry": 0.0, "isotope": "39K", "quadrupole_coupling_size_MHz": 0.641, "highest_NQR_line_MHz": 0.321}, "K2": {"Vzz_1e21_V_per_m2": -1.6, "asymmetry": 0.22, "isotope": "39K", "quadrupole_coupling_size_MHz": 2.34, "highest_NQR_line_MHz": 1.18}, "Mg": {"Vzz_1e21_V_per_m2": -0.53, "asymmetry": 0.0, "isotope": "25Mg", "quadrupole_coupling_size_MHz": 2.57, "highest_NQR_line_MHz": 0.771}, "Br1": {"Vzz_1e21_V_per_m2": 0.4, "asymmetry": 0.0, "Vzz_axis": "along c", "isotope": "79Br", "quadrupole_coupling_size_MHz": 2.95, "highest_NQR_line_MHz": 1.48}, "Br2": {"Vzz_1e21_V_per_m2": 10.2, "asymmetry": 0.0, "Vzz_axis": "towards a neighbouring Mg", "isotope": "79Br", "quadrupole_coupling_size_MHz": 76.0, "highest_NQR_line_MHz": 38.0}}}, "structure": {"cell": {"a": 8.71, "c": 15.048}, "sites": [["K", "4a", 0, 0, 0.25], ["K", "8h", 0.1553, 0.6553, 0], ["Mg", "4b", 0, 0.5, 0.25], ["Br", "4c", 0, 0, 0], ["Br", "16l", 0.156, 0.656, 0.3527]], "relaxed_in": "r²SCAN+rVV10", "starting_structure": "a calculated one from the Alexandria database"}, "ground_state": {"method": "r²SCAN+rVV10", "program": "dft", "energy_above_hull_meV_per_atom": 33, "magnetic_order": "none"}, "notes_on_the_results": {"notes": ["By Löwdin's projections, Br1's p orbital along the axis of Vzz holds 1.94 electrons, and the two across it 1.93 each on average; Br2's p orbital along the axis of Vzz holds 1.86 electrons, and the two across it 1.94 each on average. These counts move charge from anions to cations, so they compare only between sites with like neighbours, and to about 0.03 electron. In our tests an imbalance of under 0.2 electron followed the gradient poorly."]}, "run_times": {"this_property": ["r²SCAN+rVV10 single point with electric field gradients (18 atoms, 75 k-points): 30 s on 4 vCPUs (Intel Xeon).", "r²SCAN+rVV10 single point (18 atoms, 75 k-points): 47 s on 4 vCPUs (Intel Xeon).", "Together these used 5.1 vCPU-minutes."]}}